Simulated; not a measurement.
{"formula": "K3BiO4", "space_group": "P-1", "property": "phonon spectrum", "method": {"name": "harmonic phonons by finite displacements in r²SCAN", "program": "The DFT code for the forces and phonopy 4.13 for the interpolation, with our own scripts for the force constants and sums", "known_error": "In our tests of r²SCAN on insulators without moments, the highest optical frequency at Γ, without any longitudinal shift, was typically 1.3% from the measured one (91 crystals) and the entropy at 298 K 1.2% (62), with nine in ten within about 6 and 4%, but one soft polar mode was 30% too low."}, "notes": ["The force constants are from frozen waves at 8 distinct wavevectors, on a superlattice that is at least 12 Å across.", "The LO–TO splitting is from Born charges and ε∞ found by perturbation theory with r²SCAN.", "The optical frequencies at Γ are without the shift of the longitudinal modes.", "The sums over the modes are given whether or not the crystal survives to each temperature, and leave out anharmonicity and thermal expansion.", "An instability between the calculated wavevectors could be missed, as could a weak one to a uniform strain.", "The Debye temperature is that of a Debye spectrum with the same mean frequency, and can lie far from the usual one, which rests on the sound waves.", "The dispersion's lines are in the reciprocal axes of the conventional cell, and run from Γ up to the wave that doubles the primitive cell. A point with * is interpolated, which is least sure for the lowest branches, and can make a real mode imaginary. At ζ = 0 the longitudinal modes have their shift for that direction.", "Wavevectors q are in the reciprocal axes of the conventional cell.", "The vibrations are calculated without spin–orbit coupling, which can shift them with such heavy atoms.", "The remaining notes are on the crystal's structure and ground state.", "The gap in r²SCAN is typically 20 to 30% too narrow, by our tests."], "structure": {"cell": {"a": 6.45, "b": 6.606, "c": 7.671, "alpha": 101.11, "beta": 97.25, "gamma": 105.76}, "sites": [["K", "2i", 0.1455, 0.2719, 0.4658], ["K", "2i", 0.1693, 0.2776, 0.9803], ["K", "2i", 0.3361, 0.7314, 0.8334], ["Bi", "2i", 0.3465, 0.8013, 0.3143], ["O", "2i", 0.0559, 0.5602, 0.2711], ["O", "2i", 0.2643, 0.9769, 0.144], ["O", "2i", 0.3167, 0.9459, 0.5735], ["O", "2i", 0.4798, 0.3969, 0.7713]], "relaxed_in": "r²SCAN", "starting_structure": "a measured one from the Crystallography Open Database"}, "values": {"has_imaginary_modes": false, "highest_frequency_cm-1": 640, "optical_frequencies_at_gamma_cm-1": [60, 68, 74, 85, 93, 101, 106, 110, 110, 119, 123, 129, 135, 136, 137, 140, 144, 144, 160, 163, 168, 171, 172, 181, 186, 195, 203, 207, 216, 249, 268, 280, 300, 309, 318, 347, 406, 522, 523, 553, 558, 587, 593, 611, 622], "highest_longitudinal_frequency_at_gamma_cm-1": 640, "frequencies_at_zone_boundary_cm-1": {"q = (1/2, 1/2, 0)": [28, 56, 56, 73, 75, 81, 84, 89, 93, 94, 108, 111, 113, 115, 120, 124, 129, 138, 139, 157, 159, 164, 164, 171, 173, 179, 180, 182, 194, 209, 220, 223, 245, 276, 296, 297, 305, 313, 366, 411, 517, 525, 566, 569, 596, 605, 621, 626], "q = (0, 0, 1/2)": [37, 37, 44, 52, 70, 81, 86, 92, 99, 108, 112, 115, 117, 125, 130, 137, 138, 142, 144, 146, 146, 148, 158, 161, 171, 182, 184, 185, 195, 202, 215, 237, 246, 276, 302, 312, 314, 317, 346, 405, 523, 545, 560, 568, 591, 594, 619, 622], "q = (0, 1/2, 1/2)": [39, 48, 58, 69, 74, 85, 86, 98, 98, 106, 108, 114, 117, 123, 126, 129, 130, 141, 144, 148, 152, 156, 157, 165, 168, 177, 177, 179, 196, 207, 215, 219, 227, 274, 302, 306, 310, 320, 365, 401, 522, 528, 556, 562, 600, 604, 618, 627], "q = (1/2, 0, 1/2)": [43, 56, 56, 68, 78, 80, 90, 92, 100, 101, 109, 109, 114, 118, 121, 142, 142, 143, 145, 153, 153, 155, 156, 164, 165, 174, 185, 186, 199, 201, 226, 227, 244, 274, 285, 296, 309, 312, 376, 407, 518, 531, 564, 581, 592, 602, 618, 619], "q = (0, 1/2, 0)": [45, 50, 51, 65, 66, 77, 85, 92, 93, 101, 101, 105, 117, 125, 128, 131, 135, 138, 143, 144, 145, 149, 161, 172, 173, 178, 178, 184, 192, 198, 214, 230, 242, 285, 287, 294, 320, 337, 370, 402, 520, 525, 559, 560, 600, 603, 619, 629], "q = (1/2, 0, 0)": [45, 49, 55, 57, 63, 80, 86, 86, 98, 103, 105, 111, 115, 121, 126, 128, 141, 143, 144, 147, 154, 154, 158, 166, 174, 182, 185, 189, 195, 197, 220, 225, 254, 277, 278, 307, 309, 314, 382, 411, 516, 527, 567, 577, 598, 602, 614, 621], "q = (1/2, 1/2, 1/2)": [57, 62, 71, 72, 73, 77, 86, 93, 98, 101, 106, 106, 111, 114, 125, 127, 133, 136, 145, 151, 152, 157, 164, 166, 173, 175, 183, 189, 197, 210, 217, 231, 232, 286, 287, 301, 307, 311, 361, 410, 525, 525, 561, 574, 596, 609, 613, 625]}, "dispersion_cm-1": {"(ζ, 0, 0)": {"ζ = 0": [0, 0, 0, 60, 68, 74, 85, 97, 101, 106, 110, 110, 119, 123, 129, 135, 137, 137, 144, 144, 149, 162, 163, 168, 171, 174, 182, 186, 198, 203, 207, 216, 249, 280, 300, 302, 309, 320, 385, 406, 523, 524, 558, 572, 593, 606, 613, 622], "ζ = 1/4*": [27, 31, 55, 63, 66, 70, 78, 95, 100, 103, 108, 109, 120, 123, 124, 127, 137, 142, 146, 148, 151, 156, 165, 168, 174, 179, 183, 186, 198, 198, 216, 218, 251, 280, 288, 300, 314, 317, 383, 408, 518, 526, 563, 575, 594, 605, 613, 622], "ζ = 1/2": [45, 49, 55, 57, 63, 80, 86, 86, 98, 103, 105, 111, 115, 121, 126, 128, 141, 143, 144, 147, 154, 154, 158, 166, 174, 182, 185, 189, 195, 197, 220, 225, 254, 277, 278, 307, 309, 314, 382, 411, 516, 527, 567, 577, 598, 602, 614, 621]}, "(0, ζ, 0)": {"ζ = 0": [0, 0, 0, 60, 70, 74, 85, 95, 101, 106, 110, 112, 119, 123, 135, 135, 136, 137, 141, 144, 145, 161, 163, 168, 171, 174, 185, 186, 197, 203, 208, 216, 249, 273, 300, 309, 314, 331, 368, 406, 523, 527, 558, 558, 593, 600, 622, 630], "ζ = 1/4*": [28, 32, 49, 59, 66, 76, 83, 93, 97, 103, 104, 109, 118, 128, 128, 132, 135, 137, 140, 142, 148, 157, 162, 169, 173, 180, 181, 184, 194, 201, 214, 218, 247, 277, 295, 300, 318, 334, 369, 404, 521, 526, 558, 560, 597, 600, 621, 630], "ζ = 1/2": [45, 50, 51, 65, 66, 77, 85, 92, 93, 101, 101, 105, 117, 125, 128, 131, 135, 138, 143, 144, 145, 149, 161, 172, 173, 178, 178, 184, 192, 198, 214, 230, 242, 285, 287, 294, 320, 337, 370, 402, 520, 525, 559, 560, 600, 603, 619, 629]}, "(0, 0, ζ)": {"ζ = 0": [0, 0, 0, 60, 68, 74, 85, 93, 101, 107, 110, 118, 119, 123, 129, 135, 136, 137, 141, 144, 144, 163, 163, 168, 171, 173, 183, 186, 197, 203, 216, 239, 249, 280, 300, 309, 310, 320, 347, 406, 523, 545, 558, 568, 593, 593, 619, 622], "ζ = 1/4*": [18, 25, 40, 57, 65, 75, 85, 98, 100, 107, 112, 117, 118, 124, 130, 132, 135, 140, 141, 146, 149, 154, 161, 166, 172, 177, 183, 186, 196, 203, 216, 238, 247, 278, 301, 309, 312, 319, 347, 405, 523, 545, 559, 568, 591, 594, 619, 622], "ζ = 1/2": [37, 37, 44, 52, 70, 81, 86, 92, 99, 108, 112, 115, 117, 125, 130, 137, 138, 142, 144, 146, 146, 148, 158, 161, 171, 182, 184, 185, 195, 202, 215, 237, 246, 276, 302, 312, 314, 317, 346, 405, 523, 545, 560, 568, 591, 594, 619, 622]}}, "density_of_states": {"bin_width_cm-1": 40, "percent_of_modes": [2, 11, 16, 18, 14, 7, 3, 8, 1, 2, 2, 0, 1, 4, 5, 6]}, "mean_frequency_cm-1": 236, "mean_frequency_by_element_cm-1": {"K": 131, "Bi": 140, "O": 339}, "debye_temperature_of_the_mean_frequency_K": 453, "widest_gap_cm-1": 105, "branch_groups": [{"branches": 33, "range_cm-1": [0, 255], "kinetic_energy_percent": {"K": 54, "O": 30, "Bi": 16}}, {"branches": 5, "range_cm-1": [268, 337], "kinetic_energy_percent": {"O": 93}}, {"branches": 1, "range_cm-1": [346, 390], "kinetic_energy_percent": {"O": 92}}, {"branches": 1, "range_cm-1": [401, 411], "kinetic_energy_percent": {"O": 99}}, {"branches": 8, "range_cm-1": [516, 640], "kinetic_energy_percent": {"O": 94}}], "zero_point_energy_meV_per_atom": 43.9, "vibrational_free_energy_meV_per_atom": {"50 K": 43, "100 K": 40, "200 K": 23, "298 K": -4, "600 K": -125, "1000 K": -343}, "vibrational_entropy_J_per_K_mol_atoms": {"50 K": 3.4, "100 K": 10.3, "200 K": 21.7, "298 K": 29.9, "600 K": 46.0, "1000 K": 58.4}, "isochoric_heat_capacity_J_per_K_mol_atoms": {"50 K": 6.5, "100 K": 13.4, "200 K": 19.2, "298 K": 21.7, "600 K": 24.0, "1000 K": 24.6}, "isochoric_specific_heat_at_298_K_J_per_g_K": 0.445, "mean_on_site_force_constant_N_per_m": {"K": 44, "Bi": 483, "O": 139}, "rms_displacement_along_one_axis_at_298_K_Å": {"K": 0.133, "Bi": 0.091, "O": 0.133}, "rms_displacement_along_one_axis_at_0_K_Å": {"K": 0.061, "Bi": 0.032, "O": 0.069}, "rms_displacement_by_axis_at_298_K_Å": {"K": {"a": 0.129, "b": 0.127, "c": 0.145}, "Bi": {"a": 0.091, "b": 0.09, "c": 0.096}, "O": {"a": 0.12, "b": 0.134, "c": 0.153}}}, "ground_state": {"method": "r²SCAN", "program": "dft", "energy_above_hull_meV_per_atom": 0, "magnetic_order": "none"}, "notes_on_the_results": {"notes": ["The zone's boundary is listed only where a wave doubles the cell. The softest mode there has 45% of its kinetic energy on Bi, 36% on K and 20% on O, and moves the atoms mostly along c."]}, "run_times": {"this_property": ["r²SCAN single point, 217 runs: from 8 s (16 atoms, 96 k-points) to 36 s (32 atoms, 48 k-points) on 16 vCPUs, summing to 80 min.", "r²SCAN DFPT permittivity and Born charges with their ground state (16 atoms, 60 k-points, further k-points of its own for the field's response): 33 s on 16 vCPUs (AMD EPYC).", "phonopy, phonon spectrum and thermal properties from given force constants (16 atoms): 6 s on 4 vCPUs (AMD EPYC).", "phonopy, phonon density of states from given force constants (16 atoms): 3 s on 4 vCPUs (AMD EPYC).", "phonopy, phonon dispersion from given force constants (16 atoms): 2 s on 4 vCPUs (AMD EPYC).", "Together these used 22 vCPU-hours."]}}